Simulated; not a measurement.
{"step": "H2* → 2 H*", "covered_by": "Co(Cp)*, 3 in the cell, or 2.0 a nm²", "abbreviations": {"Cp": "cyclopentadienyl, C5H5"}, "face": "CoSi₂(111)", "about": "Part of a network of reactions for the thermal atomic layer deposition of CoSi2 on itself. The slab was cut from the crystal at rev-vdW-DF2's lattice (a = 5.349 Å), and is 10.7 Å thick, with its lowest 50% of atoms held and Si outermost. In rev-vdW-DF2 it had the lowest surface energy of 18 endings of 9 low-index faces that aren't polar, each in its smallest cell, at chemical potentials midway between those of the film's equilibria with its two neighbouring solids. In rev-vdW-DF2's tests of this slab with Cl, CO and an adatom, a finer k-mesh than the energies' moved an energy of adsorption by up to 0.02 eV (1.6%), a wider cell (where the site was the same) by 0.01 eV (1.2%), and more held layers by 0.09 eV (7.5%), where the percentages are of those energies' mean size.", "method": "Plane-wave PAW DFT in our DFT code. rev-vdW-DF2 made the structures and vibrations, from starts that learned potentials proposed, and r²SCAN+rVV10, optB88-vdW and RPBE are single points on those structures. optB88-vdW is close kin to rev-vdW-DF2, so their agreement shows little. RPBE has no dispersion, so it binds large fragments too weakly, to the slab and to each other. A star marks what is adsorbed. Energies are electronic, with no zero-point energy unless they say so. PET-MAD ran with D3 dispersion. The slab is Co48Si96, with its lowest 72 atoms held, in a cell of 1.49 nm² by 27.5 Å, with a dipole correction. Its k-mesh is 2×2 shifted for structures and 3×3 shifted for energies, which are extrapolated from a Gaussian smearing of 0.2 eV. Each energy had a search for lower electronic states. rev-vdW-DF2's also tested for a magnet, and the other methods have spin only where it found one. In a bond or a structure the slab's atoms are marked (s) and the layer's (l), and z is from the slab's highest atom under the layer alone. Atoms count as bonded within 1.22 times the sum of their covalent radii plus 0.1 Å, and hollows of different stacking aren't told apart. Wavenumbers are with the slab held still, so by the reduced mass the stretch of a bond to one of its atoms is too low, by up to about half where that atom is much the lighter. The layer is held still too, so the stretch of a heavy atom's bond to one of its light atoms can be several times too low. The layer's copies are spectators, and whatever the equation names is added to them. Every structure has that same count, which stay whole on the slab but are arranged anew, and its energy is taken against the layer alone, as its own search arranged it, which needn't be the lowest way. What is added can squeeze the spectators into the rest of a small cell, which can cost more than on a wide face at this coverage. Only a metal atom that is added, bare or in a complex, may bond to spectators, and not if one of its ligands is their like. Any other bond to one counts as another species, and so as another step. Whether such a layer would form, or last at a process's temperature, isn't tested here. Each reactant and product is at its lowest found, in a cell of its own with the whole layer. But H2* was sought by landing the free molecule, so a lower form may lie behind a barrier. A path may pass through such a form, and the values still count from the given one.", "the_layer_alone_in_rev-vdW-DF2": {"copies_by_their_bonds": {"Co to 3 Co and 4 Si": 3}}, "search": "The learned potential PET-MAD began 18 scans and 40 guesses with the bonds half made, tried tops in 80 further arrangements of the spectators, and refined the lowest. DFT tried 3 of its lowest paths, and a lower one may exist. Moves between sites, of the spectators too, are taken to be faster than the step.", "known_errors": ["Against 15 barriers of small molecules on Ru, Rh, Ir and NiAl, derived from measurements (three are those of functionals that match molecular beams, one of them RPBE), the mean absolute error was 0.41 eV (46% of the mean size) in rev-vdW-DF2, 0.50 (55%) in r²SCAN+rVV10, 0.35 (39%) in optB88-vdW and 0.16 (18%) in RPBE. On average rev-vdW-DF2 put the 7 from the gas 0.56 eV (77%) too low, the 5 splittings on the surface 0.29 eV (31%) too low and the 3 recombinations 0.28 eV (22%) too high. In rev-vdW-DF2, 29 differences between them of over 0.2 eV (0.87 on average) were 58% off, and 86% had the right sign. So rev-vdW-DF2 missed our pass mark (0.2 eV and 25%, with differences under 50% off and 85% right in sign). RPBE met it. Trends between faces are barely tested. No measured case had a halogen, a precursor or a large ligand, or was on Mo or a silicide.", "That check is of clean faces. Among spectators only two values were checked, water's binding among O on Ru and CO's barrier to burning among O on Rh (with 0.44 of a layer, against the measured 0.5), and the mean absolute error was 0.18 eV (20% of the mean size) in rev-vdW-DF2, 0.33 (37%) in r²SCAN+rVV10, 0.18 (21%) in optB88-vdW and 0.27 (30%) in RPBE. These are too few for a pass.", "A lower arrangement may exist. A fragment that is no step's reactant has seldom had such a start.", "Of 161 random states and tops on covered faces, a search twice as long from another seed found one lower by over 0.1 eV for 29 (18%), by 1.12 eV at most, and only a higher one for 25. It found one for 1 of the 2 that had none.", "In 14 random cases with no spin in the narrower cells, VASP's r²SCAN+rVV10 gave the saddles' heights over their two ends within 0.008 eV of this program's on average (1.0% of their mean size), and 0.04 eV at worst."], "outcome": "The top is a saddle that was converged on DFT's forces, with a negative curvature along its mode. DFT relaxations from its two sides gave the structures before and after it. Those could stop at 0.05 eV/Å, so either may be a shelf and no true minimum.", "top_above_the_reactants_eV": {"covered": {"rev-vdW-DF2": 0.99, "r²SCAN+rVV10": 0.93, "optB88-vdW": 1.08, "RPBE": 1.11, "range": "0.18 eV, 18% of their mean size (0.15 eV without RPBE)"}, "clean": {"rev-vdW-DF2": 0.56, "r²SCAN+rVV10": 0.4, "optB88-vdW": 0.62, "RPBE": 0.66}}, "top_above_the_free_molecule_eV": {"covered": {"rev-vdW-DF2": 0.9, "r²SCAN+rVV10": 0.85, "optB88-vdW": 0.95, "RPBE": 1.13, "range": "0.28 eV, 29% of their mean size (0.10 eV without RPBE)", "signs": "agree"}, "clean": {"rev-vdW-DF2": 0.51, "r²SCAN+rVV10": 0.36, "optB88-vdW": 0.55, "RPBE": 0.67}}, "top_above_the_products_eV": {"covered": {"rev-vdW-DF2": 1.35, "r²SCAN+rVV10": 1.67, "optB88-vdW": 1.32, "RPBE": 1.38, "range": "0.35 eV, 24% of their mean size (0.35 eV without RPBE)"}, "clean": {"rev-vdW-DF2": 1.22, "r²SCAN+rVV10": 1.37, "optB88-vdW": 1.17, "RPBE": 1.21}}, "reaction_energy_eV": {"covered": {"rev-vdW-DF2": -0.36, "r²SCAN+rVV10": -0.74, "optB88-vdW": -0.25, "RPBE": -0.27, "range": "0.49 eV, 121% of their mean size (0.49 eV without RPBE)", "signs": "agree"}, "clean": {"rev-vdW-DF2": -0.66, "r²SCAN+rVV10": -0.96, "optB88-vdW": -0.55, "RPBE": -0.55}}, "rise_of_the_top_from_the_clean_face_eV": {"rev-vdW-DF2": 0.39, "r²SCAN+rVV10": 0.49, "optB88-vdW": 0.4, "RPBE": 0.46, "range": "0.10 eV, 23% of their mean size (0.10 eV without RPBE)", "signs": "agree"}, "rates": {"about": "By transition-state theory, at kT/h over the highest in free energy of the top and the two sides, with no tunnelling, diffusion or count of equivalent paths. Where two fragments meet, a constant is per site, and is to be multiplied by both coverages. The adsorbate's atoms vibrate harmonically on a rigid slab, with imaginary modes and those under 50 cm⁻¹ raised to that, which understates the entropy of what is loosely bound. They leave out the layer's own vibrations and the entropy of its arrangements.", "°C": [200, 300, 400], "forward": {"rev-vdW-DF2_zero_point_change_to_the_top_eV": -0.04, "rev-vdW-DF2_prefactor_over_the_top_at_300_°C_per_s": "4.0e+11", "log10_rate_constant_per_s": {"rev-vdW-DF2": [1.6, 3.2, 4.4], "r²SCAN+rVV10": [2.3, 3.8, 4.9], "optB88-vdW": [0.7, 2.5, 3.8], "RPBE": [0.3, 2.2, 3.5], "range": [2.0, 1.6, 1.4], "range_without_RPBE": [1.6, 1.3, 1.1]}}, "backward": {"rev-vdW-DF2_zero_point_change_to_the_top_eV": -0.07, "rev-vdW-DF2_prefactor_over_the_top_at_300_°C_per_s": "1.5e+13", "log10_rate_constant_per_s": {"rev-vdW-DF2": [-0.6, 1.9, 3.6], "r²SCAN+rVV10": [-3.9, -0.8, 1.3], "optB88-vdW": [-0.2, 2.2, 3.9], "RPBE": [-0.9, 1.7, 3.4], "range": [3.7, 3.0, 2.6], "range_without_RPBE": [3.7, 3.0, 2.6]}}, "from_the_gas": {"about": "Of an ideal gas that is trapped at every collision, and then either leaves or takes this step, on 15 sites a nm². It assumes a free way to where the path begins, which may be a ready hole in the layer, so the real chance may be orders of magnitude lower.", "collisions_per_site_and_s_at_10_Pa": [57000.0, 52000.0, 48000.0], "log10_chance_per_collision_if_the_way_in_is_free": {"rev-vdW-DF2": [-11.1, -9.4, -8.2], "r²SCAN+rVV10": [-10.6, -9.0, -7.9], "optB88-vdW": [-11.7, -9.9, -8.6], "RPBE": [-13.6, -11.5, -10.0], "range": [3.0, 2.5, 2.1], "range_without_RPBE": [1.1, 0.9, 0.7]}}}, "in_rev-vdW-DF2": {"apart": {"H2*": "it lies clear of the slab", "H*": "H to 1 Co and 1 Si"}, "along_the_path": {"before": {"eV_against_the_top_on_the_structures_mesh": -0.99, "parting_H1–H2_Å": 0.76, "bonded": "it lies clear of the slab"}, "top": {"eV_against_the_top_on_the_structures_mesh": 0.0, "parting_H1–H2_Å": 0.93, "bonded": "H to 1 Si (×2)"}, "after": {"eV_against_the_top_on_the_structures_mesh": -1.11, "parting_H1–H2_Å": 2.08, "bonded": "H to 1 Si; H to 1 Co and 1 Si"}}, "at_the_top": {"bonds_to_the_slab_Å": {"H1–Si(s)": [1.84], "H2–Si(s)": [1.82]}, "own_bonds_Å": {"H1–H2": 0.93}, "bader_charge_e": -0.29, "bader_charges_e": {"H1": -0.24, "H2": -0.05}, "work_function_eV": {"the_layer_alone": 3.47, "with_it": 3.5}, "wavenumbers_cm-1": "971i 266 491 819 1165 1851", "to_the_nearest_spectators_Å": ["H1–H(l) 2.85", "H1–H(l) 2.87", "H2–Co(l) 3.10"], "structure_Å": "H1 0.00 0.00 1.71; H2 -0.37 -0.64 1.14; Si(s) 0.33 0.57 -0.01; H(l) 2.43 1.07 2.76; H(l) -0.25 2.66 2.76; Co(l) -1.92 -3.33 1.11"}}, "notes": ["Some of the clean face's values are from a cell of another width.", "On the clean face, the saddle's mode hardly changes the reacting H–H distance, so it's mainly another motion, such as a turn, a slide or an approach to the slab.", "The two faces' tops are bound in unlike ways, so their difference includes a change of path."], "run_times": ["a search for a fragment's layers with the learned potential PET-MAD (232 atoms): 5,628 s on 16 vCPUs (AMD EPYC).", "anneals by molecular dynamics, and relaxations with a learned potential, and not DFT (177 atoms): 134 s on one shared H100.", "relaxations with a learned potential, and not DFT (177 atoms): 2 s on one shared H100.", "rev-vdW-DF2 relaxation of a slab in our DFT code, 4 runs (177 atoms): 290 to 599 s each on 16 vCPUs (AMD EPYC).", "rev-vdW-DF2 single point on a slab in our DFT code, with a search for lower electronic states, 4 runs (177 to 179 atoms): 52 to 1,958 s each on 16 vCPUs (AMD EPYC, Intel Xeon).", "a search for a fragment's poses with the learned potential PET-MAD (146 atoms): 315 s on 16 vCPUs (AMD EPYC).", "a search for a step's saddles with the learned potential PET-MAD, 2 runs (146 to 179 atoms): 2,169 to 3,045 s each on 16 vCPUs (Intel Xeon).", "a search for a fragment's poses among spectators with the learned potential PET-MAD (179 atoms): 653 s on 16 vCPUs (AMD EPYC).", "rev-vdW-DF2 search for a saddle and its ends in our DFT code, with the learned potential PET-MAD choosing the steps (179 atoms): 1,732 s on 16 vCPUs (AMD EPYC).", "r²SCAN+rVV10 single point on a slab in our DFT code, with a search for lower electronic states, 2 runs (177 to 179 atoms): 346 to 832 s each on 16 vCPUs (AMD EPYC, Intel Xeon).", "optB88-vdW single point on a slab in our DFT code, with a search for lower electronic states, 2 runs (177 to 179 atoms): 166 to 213 s each on 16 vCPUs (AMD EPYC, Intel Xeon).", "RPBE single point on a slab in our DFT code, with a search for lower electronic states, 2 runs (177 to 179 atoms): 72 to 229 s each on 16 vCPUs (AMD EPYC, Intel Xeon).", "rev-vdW-DF2 force constants of an adsorbate by finite differences in our DFT code (179 atoms): 486 s on 16 vCPUs (Intel Xeon)."]}